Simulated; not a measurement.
{"formula": "Hf4Bi3", "space_group": "I-43d", "property": "relaxed structure and formation energy", "method": {"name": "r²SCAN", "program": "dft", "known_error": "On compounds other than oxides and halides in our tests, it missed measured formation enthalpies by 0.06 eV per atom and volumes by 1.6% on average. Its competing phases and elements may have used any of our builds. Put on one zero, their energies agreed within 0.13 meV per atom in nine of ten, but about one magnetic run in fifty ended in another state."}, "notes": ["A learned potential took the relaxation's first steps, and DFT finished it. No distortion of lower symmetry was looked for, except any that an order of spins or orbitals brings, so the crystal may be unstable against one.", "The values with spin–orbit coupling rest on a further run, with no atom moved. All the others leave it out. In our tests on four compounds of Pb, formation energies lay 0.12 eV per atom below measured enthalpies on average without the coupling, and 0.03 below with it.", "The hull is built from a list of measured and predicted phases of these elements, in the same method. Most of those were relaxed by a learned potential and then loosely by DFT, which in a few left the potential's cell as it was.", "In our tests the cohesive energies of 22 transition metals missed by 0.4 eV per atom on average, and a compound carries its elements' errors in proportion.", "Without spin–orbit coupling, which lowers free atoms of Tl, Pb, Bi and Po, the cohesive energy is too high.", "The states at the Fermi level are averaged over about 0.1 eV.", "The formation energy is relative to hcp Hf and rhombohedral Bi.", "Our list of phases has no other structure of this formula, so none was compared."], "structure": {"cell": {"a": 8.749}, "sites": [["Hf", "16c", 0.0827, 0.0827, 0.0827], ["Bi", "12a", 0.375, 0, 0.25]], "relaxed_in": "r²SCAN", "before_relaxation": {"source": "a guess, made by putting other elements into a structure that a learned potential had relaxed, and scaling its cell", "space_group": "I-43d", "cell": {"a": 8.788}, "sites": [["Hf", "16c", 0.0794, 0.0794, 0.0794], ["Bi", "12a", 0.375, 0, 0.25]]}}, "values": {"formation_energy_eV_per_atom": -0.113, "energy_above_hull_meV_per_atom": 121, "cohesive_energy_eV_per_atom": 4.73, "band_gap_eV": 0.0, "states_at_fermi_level_per_eV_per_atom": 0.69, "unenhanced_sommerfeld_coefficient_mJ_per_K2_per_mol_of_atoms": 1.63, "density_g_per_cm3": 13.3, "volume_Å3_per_atom": 23.92, "magnetic_order": "none", "formation_energy_with_spin_orbit_eV_per_atom": -0.085, "band_gap_with_spin_orbit_eV": 0.0, "states_at_fermi_level_with_spin_orbit_per_eV_per_atom": 0.73, "dimensions_of_bonding": 3, "is_polar": false, "nearest_neighbours_Å": {"Hf–Bi": 3.02}, "neighbours": {"Hf": "6 Bi (3 at 3.02 and 3 at 3.03 Å) and 5 Hf (3 at 3.27 and 2 at 3.79 Å)", "Bi": "8 Hf (4 at 3.02 and 4 at 3.03 Å)"}, "lowest_mixture_of_other_formulas": [{"formula": "HfBi", "space_group": "Cmcm", "share_of_atoms": 0.571, "formation_energy_eV_per_atom": -0.25, "structure_is_from": "the Materials Project"}, {"formula": "Hf2Bi", "space_group": "C2/m", "share_of_atoms": 0.429, "formation_energy_eV_per_atom": -0.212, "structure_is_from": "the Materials Project"}], "energy_above_that_mixture_meV_per_atom": 121}, "notes_on_the_results": {"notes": ["No lower state came from starting with parallel or opposed spins. The first, coarse run had moments, which died in the relaxation."]}, "run_times": {"relaxation_and_ground_state": ["The learned potential PET-MAD, first guess at the structure, which DFT may not use (14 atoms): 18 s on 4 vCPUs (AMD EPYC).", "r²SCAN single point, 8 runs (14 atoms): from 24 s (5×5×5 k-mesh, light settings) to 55 s (5×5×5 k-mesh, spin-polarised, light settings) on 4 vCPUs (Intel Xeon), summing to 5.2 min.", "r²SCAN single point, 4 runs (spin-polarised, light settings): from 17 s to 39 s (both of those: 28 atoms, 54 k-points) on 16 vCPUs (Intel Xeon), summing to 1.7 min.", "r²SCAN relaxation, 2 runs (14 atoms, 5×5×5 k-mesh, spin-polarised, 5 steps): 32 to 35 s each on 16 vCPUs (Intel Xeon).", "r²SCAN single point with band energies, 2 runs (14 atoms, 6×6×6 k-mesh, bands at 47 k-points): 28 to 30 s each on 16 vCPUs (Intel Xeon).", "r²SCAN single point with density of states (14 atoms, 4×4×4 k-mesh, 8×8×8 k-mesh for the density of states): 31 s on 4 vCPUs (Intel Xeon).", "r²SCAN+SOC single point with density of states (14 atoms, 4×4×4 k-mesh, 8×8×8 k-mesh for the density of states): 52 s on 16 vCPUs (Intel Xeon).", "Together these used 98 vCPU-minutes."]}}